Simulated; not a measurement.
{"formula": "MnPtCu2", "space_group": "I4/mmm", "property": "magnetic moments under pressure", "method": {"name": "r²SCAN, from cells of slightly less and more volume with the shape and atoms relaxed, at 0 K", "program": "dft", "known_error": "In our tests of r²SCAN on three strongly magnetic metals, the net moment's fall with pressure was within 12% of the measured one in two of them, but three times too small in YFe₂, and in 29 crystals whose d ln m/d ln V was 1 or more, another meta-GGA found no magnetic order in half, and typically differed by a factor of two in the rest."}, "notes": ["The values leave out spin–orbit coupling.", "The remaining notes are on the crystal's structure and ground state.", "r²SCAN can give a metal moments that are too large, or that the real one lacks, and can choose the wrong order."], "values": {"log_moment_slope_with_log_volume": 0.28, "hydrostatic_bulk_modulus_GPa": 166}, "structure": {"cell": {"a": 3.738, "c": 7.576}, "sites": [["Mn", "2a", 0, 0, 0], ["Pt", "2b", 0, 0, 0.5], ["Cu", "4d", 0, 0.5, 0.25]], "relaxed_in": "r²SCAN", "starting_structure": "a calculated one from the Alexandria database"}, "ground_state": {"method": "r²SCAN", "program": "dft", "energy_above_hull_meV_per_atom": 70, "magnetic_order": "ferromagnetic"}, "notes_on_the_results": {"notes": ["With 2% less and more volume (steps of 0.02 in ln V), and the shape and atoms relaxed, in the same magnetic order, the pressure changes by +3.48 and −3.15 GPa, which is a bulk modulus of 166 GPa. Each 1% of volume changes a by 0.31% and c by 0.38%.", "The integral of the spin density's size, which is 1.19 μB per atom, changes by −0.58% when squeezed and by +0.55% when stretched, so d ln m/d ln V is 0.28. The net moment changes by −0.028 and +0.026 μB per formula unit."]}, "run_times": {"this_property": ["r²SCAN relaxation in a fixed cell, 7 runs (4 atoms, 3,888 k-points, spin-polarised, 1 step): 9 to 18 s each on 16 vCPUs (Intel Xeon), summing to 98 s."]}}